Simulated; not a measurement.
{"formula": "CaB6O10", "space_group": "P2_1/c", "property": "spin–orbit splittings at the band edges", "method": {"name": "r²SCAN with spin–orbit coupling", "program": "dft", "known_error": "In our tests on 11 semiconductors with no atom heavier than tellurium, r²SCAN's split-off energies were typically 5% under the measured ones (in Carrier and Wei, arXiv:cond-mat/0403409), while its gaps are usually too narrow, and its spin splittings have had only one test against measurement (Sakano et al., arXiv:1205.3005)."}, "notes": ["The bands, and so the gap, were made self-consistent with spin–orbit coupling, with no atom moved.", "The crystal has an inversion, which with time reversal keeps every level twofold, so no band's spins are split.", "Coordinates of k are in the reciprocal axes of the conventional cell.", "The remaining notes are on the crystal's structure and ground state.", "The gap in r²SCAN is typically 20 to 30% too narrow, by our tests."], "values": {"r²SCAN_gap_without_the_coupling_eV": 6.48, "r²SCAN_gap_with_the_coupling_eV": 6.48, "valence_top_at": "near k = (0.33, 0, −0.13)", "conduction_bottom_at": "Γ", "valence_spin_splitting_meV": 0, "valence_spin_splitting_coefficient_α_eV_Å": 0, "conduction_spin_splitting_meV": 0, "conduction_spin_splitting_coefficient_α_eV_Å": 0}, "structure": {"cell": {"a": 9.81, "b": 8.715, "c": 9.094, "beta": 116.8}, "sites": [["Ca", "4e", 0.2208, 0.1155, 0.4611], ["B", "4e", 0.0824, 0.0254, 0.7641], ["B", "4e", 0.0815, 0.735, 0.3776], ["B", "4e", 0.2167, 0.53, 0.5624], ["B", "4e", 0.3251, 0.5542, 0.2532], ["B", "4e", 0.4433, 0.1199, 0.2808], ["B", "4e", 0.4981, 0.2277, 0.0596], ["O", "4e", 0.0237, 0.6331, 0.2495], ["O", "4e", 0.0509, 0.6124, 0.8504], ["O", "4e", 0.1547, 0.0768, 0.9362], ["O", "4e", 0.169, 0.6822, 0.5344], ["O", "4e", 0.1961, 0.033, 0.6982], ["O", "4e", 0.3189, 0.0064, 0.219], ["O", "4e", 0.3741, 0.6382, 0.3966], ["O", "4e", 0.4048, 0.549, 0.1632], ["O", "4e", 0.4216, 0.2308, 0.1531], ["O", "4e", 0.4302, 0.1902, 0.4192]], "relaxed_in": "r²SCAN", "starting_structure": "a calculated one from the Materials Project"}, "ground_state": {"method": "r²SCAN", "program": "dft", "energy_above_hull_meV_per_atom": 0, "magnetic_order": "none"}, "notes_on_the_results": {"notes": ["Without the coupling, neither edge is a threefold level that lies clear of the other bands, so no split-off energy is given."]}, "run_times": {"this_property": ["r²SCAN+SOC single point with band energies (68 atoms, 16 k-points, with a search for the band edges over many further k-points): 60 s on 16 vCPUs (AMD EPYC)."]}}